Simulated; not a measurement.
{"formula": "LiSr3NbO6", "space_group": "R-3c", "property": "band gap under pressure", "method": {"name": "r²SCAN, from cells of slightly less and more volume with the shape and atoms relaxed, at 0 K", "program": "dft", "known_error": "In our tests of r²SCAN on nine mostly stiff crystals without moments, the gap's dE/d ln V was on average 1.0 eV from the measured one and its dE/dP 7 meV per GPa, though a soft crystal's error per GPa can be many times that."}, "notes": ["The remaining notes are on the crystal's structure and ground state.", "In a wide-gap oxide of Ti, V, Nb, Ta, Mo or W, the gap in r²SCAN is typically 0 to 15% below the measured edge of absorption, by our tests."], "caution": "Some of these results are doubtful; see the notes after them.", "values": {"gap_slope_with_pressure_meV_per_GPa": 5.1, "gap_slope_with_log_volume_eV": -0.51, "least_direct_gap_slope_with_log_volume_eV": -0.51, "hydrostatic_bulk_modulus_GPa": 101}, "structure": {"cell": {"a": 9.802, "c": 11.17}, "sites": [["Li", "6a", 0, 0, 0.25], ["Sr", "18e", 0.3534, 0, 0.25], ["Nb", "6b", 0, 0, 0], ["O", "36f", 0.0243, 0.1763, 0.3955]], "relaxed_in": "r²SCAN", "starting_structure": "a calculated one from the Materials Project"}, "ground_state": {"method": "r²SCAN", "program": "dft", "energy_above_hull_meV_per_atom": 0, "band_gap_eV": 3.85, "magnetic_order": "none"}, "notes_on_the_results": {"notes": ["With 2% less and more volume (steps of 0.02 in ln V), and the shape and atoms relaxed, the pressure changes by +2.11 and −1.94 GPa, which is a bulk modulus of 101 GPa. Each 1% of volume changes a by 0.31% and c by 0.38%.", "The r²SCAN gap changes by +10 meV when squeezed and by −11 meV when stretched, so dE/d ln V is −0.51 eV and dE/dP is 5.1 meV per GPa.", "The gap stays direct, so the least direct gap has nearly the same slope.", "A slope of under 1 eV in the volume is within the method's error, so even its sign is unsure."]}, "run_times": {"this_property": ["r²SCAN relaxation in a fixed cell, 5 runs (22 atoms, 128 k-points): from 11 s to 20 s (both of those: 3 steps) on 16 vCPUs (AMD EPYC), summing to 77 s.", "r²SCAN single point with band energies, 3 runs (22 atoms, 32 k-points, bands at 24 k-points): 16 s each on 4 vCPUs (AMD EPYC), summing to 48 s.", "Together these used 24 vCPU-minutes."]}}